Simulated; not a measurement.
{"film": "amorphous InGaZnO₄ (cooled at 3 K/ps)", "defect": "one added H", "series": "Added H atoms in amorphous InGaZnO₄ (cooled at 3 K/ps), from site to site", "method": "Plane-wave PAW DFT in our DFT code, at the one k-point (¼, ¼, ¼) and at the film's own fixed lattice. r²SCAN found the structures, with the middle of a smooth cutoff at 330 eV in the searches and then at 540 eV. HSE06, DD-PBE0 and HISS are single points at those structures, at 510 eV. DD-PBE0 has 1/ε∞ = 0.275 of exact exchange, by the film's calculated ε∞, and HISS is a double range-separated hybrid. An even number of electrons was relaxed without spin, and then tested for a lower magnetic state in r²SCAN, but in the hybrids only at saddles with a narrow gap. \"HSE06, relaxed\" is no single point, but has each structure converged again in HSE06. At each charge DFT relaxed starting structures about the site, and for a full shell that stayed there a learned potential proposed more. The lowest form at the site was taken, which needn't be the lowest in the cell. Where hops were searched, it then settled, step by step, into any lower minimum that it reaches with its electrons kept, either over less than 0.2 eV or, if that minimum is no hop away, by a way no higher than its lowest hop. Values are for the settled form unless they say otherwise. H was searched throughout one sphere, of radius 3.5 Å about an O, so its forms lie at different places. At +1 it's a hydroxyl. At −1 it was searched as H⁻ on metal, and separately as a hydroxyl beside two electrons that metals trap within 4.2 Å of the H, and a level takes the lower of those in each method unless it says otherwise. That second search mostly began by drawing two metals together as the O between them made way. It had no learned potential, hops or settling, so how fast its form arises is unknown, and charge 0 wasn't started from it. A formation energy has the Fermi level at the conduction edge, counts O from ½O₂ and H from ½H₂ at rest, and has Kumagai and Oba's correction for a charge's images. A level (q/q′) is the Fermi level at which those charges tie. Levels are counted from the same method's conduction edge in the perfect cell, with its atoms at rest, so a negative one is in the gap and a positive one in the band. That edge is at Γ, from a 2×2×2 mesh. Electrons that spread over more than a quarter of the atoms are the band's, and give no value. Atoms' shares and charges, lengths and harmonic wavenumbers are r²SCAN's. A free energy adds the ideal gas and three modes for each atom that comes or goes, and no other change in the film's vibrations or edges. To see whether the glass itself had relaxed, each full shell's form was undone, with any missing O put back in the best of up to 25 holes. A form one hop away wasn't, and may include such a gain. It's the end of one of the lowest few hops, and others may end lower. In, Ga and Zn count as bonded to O within 2.65, 2.35 and 2.5 Å, and to H within 2.45, 2.2 and 2.25. A bond to O is broken or made if it passes that by 0.15 Å on both sides. Coordinates are in Å from the O, the vacant site, the H or the middle of two H.", "film's_making": "The film is modelled by 8 cubic, periodic and stoichiometric cells of 168 atoms, with no surface and no hydrogen of their own. A learned potential cooled each from a melt, at 3 K/ps from 1,900 to 700 K, at no pressure. r²SCAN relaxed the cells to zero pressure, though a cube keeps a shear stress of about 1 GPa, and aged them: it put a vacancy (neutral, and +2) or a proton at each O, or a hydride beside each metal atom, relaxed, undid that and relaxed again, and kept any form that was over 0.04 eV lower with no O–O or metal–metal bond. A wider search can still find lower ones. A sputtered or ALD film isn't made so, and its structure may differ.", "known_errors": "At 34 sites r²SCAN's search was repeated with twice the effort and another seed. Of their 60 forms, 49 kept their energy within 0.05 eV. Seven came out lower, by up to 0.4 eV (about 30% of r²SCAN's gap), and four higher, by up to 0.75. Forms in five compositions were relaxed again in cells eight times as large, in r²SCAN at the lower cutoff and with no new search. Some bare vacancies then gave their electrons to the band, and fell by 0.4 to 1.5 eV (30% of r²SCAN's gap or more), so the small cell can hold forms that a film wouldn't. They were all three neutral ones whose filled level lay within 0.3 eV of the conduction edge, three of 13 from there to 0.7, and seven of nine at +1 within 0.6, but none of 13 deeper forms. With electrons kept at the defect, 39 levels moved by 0.05 eV (root mean square; 4% of that gap), and 81 formation energies by 0.06, but 20 others, in which more than five atoms move over 0.5 Å, by 0.18 (15%). At the same structures, 16 r²SCAN levels differed in VASP by 0.04 eV, and 40 formation energies by 0.07 (root mean squares; 3 and 5% of the gap). From each method's conduction edge, 29 levels lay on average 0.57 eV higher in r²SCAN than in the RPA with G₀W₀'s edge, and 0.40 higher in HSE06 (19 and 14% of G₀W₀'s gap). DD-PBE0's and HISS's differed from the RPA's by 2 and 5% of it (root mean squares), though their gaps are 17% wider. Those tests were made before the hydroxyl was searched at −1. With about twice the starts its energy stayed within 0.05 eV at 17 of 24 sites, fell at six, by up to 0.3 eV (about 25% of r²SCAN's gap), and rose at one, by 0.4. A site then also starts from the whole cell's other minima, which lowered about one in eight, by a median of 0.3 eV and up to 1.2. Others may be missed by as much. In cells eight times as large, 20 forms with two electrons trapped beside one H were relaxed again too. Five of the nine whose filled level lay over r²SCAN's conduction edge or within 0.3 eV of it gave them to the band, but none of 11 deeper ones. With their electrons kept, their levels moved by 0.05 eV (root mean square; 3% of r²SCAN's gap). With the hydroxyl, 13 r²SCAN levels differed in VASP by 0.02 eV (2% of the gap), and 11 lay on average 0.57 eV over the RPA's, HSE06's 0.36 over, DD-PBE0's 0.04 under and HISS's 0.06 over (19, 12, 1 and 2% of G₀W₀'s gap). The correction for images puts its whole charge at the H, which by a model of two point charges lowers its level by about 0.02 eV.", "lab_check": "We found no measured thermodynamic level or formation energy of this defect in an amorphous film, so those and their trends with composition are unchecked. r²SCAN and HSE06 make H a shallow donor in crystalline ZnO, In₂O₃ and β-Ga₂O₃, as H or muonium is observed to be, while DD-PBE0 and HISS put its (+1/−1) level 0.3 eV under β-Ga₂O₃'s conduction edge. In dense amorphous InGaZnO₄ each method makes the lowest H⁺ stabler than the lowest H⁻ up to the conduction edge, in all eight cells, and in HSE06 no neutral atom was stable at any of 58 sites, as measured carriers and muons imply. A hydroxyl beside two trapped electrons, which was searched after that check, is stabler than the cell's lowest H⁺ at the edge in one of them in DD-PBE0 and HISS, and in none in r²SCAN or HSE06. With no bar set, H⁻'s filled level there (at the 50 or so sites where it stood out from the valence band) was on average 27% shallower in HSE06 than a measured state that grows with H but may be OH's, and 3 to 6% deeper in HISS and DD-PBE0. Five of hydrogen's harmonic wavenumbers in crystalline ZnO and In₂O₃ were 5.3% from measured ones in r²SCAN (root mean square, with the stretches' anharmonicity taken out), which just misses our bar of 5%. HSE06's gap of amorphous InGaZnO₄ is 21% under measured ones, and DD-PBE0's and HISS's are 8 to 9% over.", "cell": {"atoms": "In24 Ga24 Zn24 O96", "side_Å": 12.88, "film's_density_g/cm³": 5.88}, "site": "cell 5, site 127, an O that was chosen at random, apart from its cell's others", "cell's_gap_eV": {"r²SCAN": 1.35, "HSE06": 2.49, "DD-PBE0": 3.43, "HISS": 3.4, "HSE06, relaxed": 2.57}, "calculated_static_permittivity_in_the_correction": 12.8, "charges": [{"charge": "+1", "starting_structures": "58, of which 7 went to another place or bonding", "hydrogen_is": "a hydroxyl", "hydrogen": [{"nearest_O_Å": 0.992, "next_O_Å": 1.79, "between_those_O_Å": 2.79, "nearest_O's_metals": "Ga at 1.85 Å (4 O), Ga at 2.14 Å (5 O)", "Bader_charge_e": 0.62}], "from_the_chosen_site_Å": 1.98, "film's_change": {"furthest_move": "Ga by 0.51 Å", "move_over_0.5_Å": "1 Ga"}, "atoms_within_3.5_Å_xyz": "H 0.00 0.00 0.00; O 0.79 0.60 0.06; O -1.44 -1.06 -0.13; Ga 0.08 2.22 0.62; Ga 2.13 0.05 -1.51; O 1.39 -1.65 -1.52; O -1.73 1.83 0.85; O -0.64 -0.56 2.64; In -0.75 -2.02 -1.83; In -1.21 -2.45 1.38; In 1.52 0.20 2.70; O 1.29 1.22 -2.61; O 0.49 1.99 2.43; Ga -1.90 0.81 2.43; O 2.33 -1.39 1.70; Zn -3.25 -0.44 0.01; O -1.30 -0.34 -3.06", "H's_wavenumbers_cm⁻¹": [3205, 1210, 883], "formation_energy_eV": {"r²SCAN": -0.8, "HSE06": -0.61, "DD-PBE0": -0.21, "HISS": -0.23, "HSE06, relaxed": -0.57}, "of_which_the_images'_correction_in_r²SCAN_eV": 0.12, "to_add_for_a_free_energy_eV": {"for its H, against 0.05 bar of H₂": {"100 °C": 0.45, "250 °C": 0.57}}}, {"charge": "0", "searched_without": "any start from the hydroxyl beside trapped electrons, which with one electron may be a form too, and the lowest", "starting_structures": "2, of which 1 gave electrons to the conduction band", "hydrogen_is": "H on metal", "hydrogen": [{"nearest_O_Å": 2.261, "its_metals": "Zn at 1.67 Å (4 O), Zn at 1.71 Å (3 O)", "Bader_charge_e": -0.19}], "from_the_chosen_site_Å": 2.41, "film's_change": {"furthest_move": "Zn by 0.64 Å", "move_over_0.5_Å": "1 Zn", "bonds_broken": "3 Zn–O", "bonds_made": "1 Zn–O"}, "formation_energy_eV": {"r²SCAN": 2.14, "HSE06": 2.51, "DD-PBE0": 2.54, "HISS": 2.61}}, {"charge": "−1", "searched_as": "H⁻ on metal", "starting_structures": "45, of which 11 went to another place or bonding and 9 gave electrons to the conduction band", "hydrogen_is": "H on metal", "hydrogen": [{"nearest_O_Å": 2.442, "its_metals": "Zn at 1.62 Å (3 O), Zn at 1.69 Å (4 O)", "Bader_charge_e": -0.41}], "from_the_chosen_site_Å": 2.58, "film's_change": {"furthest_move": "O by 0.62 Å", "move_over_0.5_Å": "1 O and 1 Zn", "bonds_broken": "3 Zn–O", "bonds_made": "1 Zn–O"}, "atoms_within_3.5_Å_xyz": "H 0.00 0.00 0.00; Zn -0.46 0.10 -1.55; Zn 0.49 1.54 0.48; O -1.64 1.77 0.40; O 1.18 -0.90 -1.94; O -1.87 -1.74 0.57; O 0.88 -1.17 2.18; O 2.41 1.10 0.29; Ga -0.34 -2.33 1.34; In -2.56 0.06 1.27; O -2.33 -0.25 -1.93; O 0.53 1.93 2.38; In 2.71 -0.24 1.81; Zn -1.39 2.69 -1.37; O 0.41 3.24 -0.89; O -0.54 1.61 -2.96; O 0.43 -3.44 0.13; In 3.19 0.18 -1.36", "H's_wavenumbers_cm⁻¹": [1575, 1188, 794], "highest_filled_Kohn–Sham_level_with_over_8%_on_H,_where_near_or_over_the_valence_edge_eV": {"r²SCAN": -0.57, "HSE06": -1.55, "DD-PBE0": -2.46, "HISS": -2.34, "HSE06, relaxed": -1.6}, "formation_energy_eV": {"r²SCAN": 1.57, "HSE06": 1.42, "DD-PBE0": 1.0, "HISS": 0.94, "HSE06, relaxed": 1.38}, "of_which_the_images'_correction_in_r²SCAN_eV": 0.12, "to_add_for_a_free_energy_eV": {"for its H, against 0.05 bar of H₂": {"100 °C": 0.34}}}, {"charge": "−1", "searched_as": "a hydroxyl beside two trapped electrons", "starting_structures": "99, of which 42 gave electrons to the conduction band, 2 trapped their charge elsewhere in the film and 10 went to another place or bonding", "hydrogen_is": "a hydroxyl", "hydrogen": [{"nearest_O_Å": 0.969, "next_O_Å": 2.08, "between_those_O_Å": 3.0, "nearest_O's_metals": "Ga at 1.97 Å (4 O), In at 2.19 Å (6 O)", "Bader_charge_e": 0.58}], "trapped_electrons": {"of_the_highest_filled_level": "Zn with 3 O has 14% (and gains 0.33 e), In with 4 O has 13% (and gains 0.49 e), In with 5 O has 12% (and gains 0.38 e)", "closest_of_those_metals": "Zn–In at 2.82 Å, against 3.20 in the perfect film"}, "from_the_chosen_site_Å": 3.13, "film's_change": {"furthest_move": "O by 3.73 Å", "move_over_0.5_Å": "1 O", "bonds_broken": "2 In–O and 1 Zn–O", "bonds_made": "1 In–O and 1 Ga–O"}, "atoms_within_3.5_Å_xyz": "H 0.00 0.00 0.00; O 0.78 0.57 0.08; O -1.97 -0.61 0.32; O 0.20 -1.89 -1.27; Ga 1.34 0.59 1.96; Ga -1.83 0.84 1.51; Zn -1.47 -1.10 -1.75; O -0.39 0.26 2.56; Ga 1.68 -1.09 -1.94; In 0.54 2.74 -0.17; O -1.40 2.40 0.67; Zn -1.67 -2.08 1.80; O 3.10 -0.55 -0.96; O 2.45 -0.83 2.09; O 1.58 2.41 1.93", "H's_wavenumbers_cm⁻¹": [3651, 937, 668], "trapped_electrons'_Kohn–Sham_level_eV": {"r²SCAN": -0.68, "HSE06": -1.3, "DD-PBE0": -2.14, "HISS": -1.84}, "formation_energy_eV": {"r²SCAN": 0.76, "HSE06": 0.6, "DD-PBE0": 0.23, "HISS": 0.45}, "of_which_the_images'_correction_in_r²SCAN_eV": 0.09, "to_add_for_a_free_energy_eV": {"for its H, against 0.05 bar of H₂": {"100 °C": 0.44}}, "relaxed_at_+1,_in_r²SCAN_at_the_lower_cutoff": {"over_the_form_given_at_+1_eV": 1.84, "film's_furthest_atom_from_its_first_place_Å": 3.69}}], "level_(+1/−1)_from_the_conduction_edge_eV": {"r²SCAN": 0.78, "HSE06": 0.6, "DD-PBE0": 0.22, "HISS": 0.34}, "that_level_with_each_form_at_−1_eV": {"searched as H⁻ on metal": {"r²SCAN": 1.19, "HSE06": 1.02, "DD-PBE0": 0.61, "HISS": 0.58, "HSE06, relaxed": 0.98}, "searched as a hydroxyl beside two trapped electrons": {"r²SCAN": 0.78, "HSE06": 0.6, "DD-PBE0": 0.22, "HISS": 0.34}}, "stable_charge_at_the_conduction_edge,_before_any_hop": {"r²SCAN": "+1", "HSE06": "+1", "DD-PBE0": "+1", "HISS": "+1"}, "those_methods_agree_on_it": true, "notes": ["At charge 0, in relaxed HSE06, the electrons lie in the conduction band, so there is no value.", "At charge 0, the program warns of gap_may_close in relaxed HSE06.", "At charge 0, relaxing in HSE06 led to another structure, with a move of 1.3 Å, so that has no value.", "In the second form at −1, relaxing in HSE06 led to another structure, with a move of 0.8 Å, so that has no value.", "In the second form at −1, the film doesn't go back once the defect is undone, but in r²SCAN stays 2.07 eV over where it began."], "note_on_the_runs": "A run of rough relaxations has up to four, with the time of all and the steps of the longest.", "run_times": ["rough r²SCAN relaxations of a search, in our DFT code, 32 runs (168 to 169 atoms): 42 to 510 s each on 8 vCPUs (AMD EPYC, Intel Xeon).", "relaxations with a learned potential, and not DFT, 2 runs (169 atoms): 7 to 8 s each on one shared H100.", "r²SCAN relaxation and single point, in our DFT code, 6 runs (168 to 169 atoms): 165 to 514 s each on 8 vCPUs (AMD EPYC, Intel Xeon).", "single points in HSE06, DD-PBE0, HISS, with the search for lower states, in our DFT code, 4 runs (168 to 169 atoms): 38 to 165 s each on one H200.", "HSE06 relaxation and single point, in our DFT code, 4 runs (168 to 169 atoms): 22 to 62 s each on one H200.", "r²SCAN force constants by finite differences, in our DFT code, 3 runs (169 atoms): 415 to 447 s each on 8 vCPUs (AMD EPYC).", "the molecule H₂ in each method, in our DFT code (2 atoms): 149 s on 8 vCPUs (AMD EPYC).", "rough r²SCAN relaxations of a search, in our DFT code, 27 runs (168 to 169 atoms): 142 to 2,202 s each on 4 vCPUs (AMD EPYC, Intel Xeon).", "single points in HSE06, DD-PBE0, HISS, with the search for lower states, in our DFT code (169 atoms): 41 s on one H100.", "HSE06 relaxation and single point, in our DFT code (169 atoms): 35 s on one H100.", "single points in r²SCAN, HSE06, DD-PBE0, HISS, with the search for lower states, in our DFT code (168 atoms): 118 s on one H200.", "single points in HSE06, with the search for lower states, in our DFT code (168 atoms): 39 s on one H200."]}